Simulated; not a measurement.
{"formula": "Sr2HfO4", "space_group": "I4_1/acd", "property": "point defect", "of": {"defect": "Hf vacancy"}, "method": {"name": "r²SCAN supercell at one k-point, searched from several starting structures in PBEsol, corrected for its size, and set against HSE06's band edges", "program": "VASP 6.6.1, with our DFT code for the band edges and the permittivity, and pydefect 0.10.1 for the correction"}, "notes": ["The band edges are HSE06's, by our DFT code, 5.6 eV apart. Aligned by the mean electrostatic potential, HSE06's valence-band top lies 0.70 eV below r²SCAN's, and its conduction-band bottom 0.13 eV above r²SCAN's, whose gap is 4.72 eV with the supercell's settings. These values leave out spin–orbit coupling, which narrows the ground state's gap by 0.03 eV. Unless it is said below, a deep level stays put while those edges move, so its depth changes by that edge's shift.", "Only the nearest neighbours are listed, so longer bonds may be left out.", "The remaining notes are on the crystal's structure and ground state.", "The gap in r²SCAN is typically 20 to 30% too narrow, by our tests."], "caution": "Some of these results are doubtful; see the notes after them.", "values": {"stable_charges": null, "transition_levels": null, "formation_energy_with_fermi_level_at_valence_band_top_eV": null, "formation_energy_with_fermi_level_in_mid_gap_eV": null}, "structure": {"origin_choice": 2, "cell": {"a": 5.707, "c": 26.05}, "sites": [["Sr", "16d", 0, 0.25, 0.0498], ["Hf", "8a", 0, 0.25, 0.375], ["O", "16d", 0, 0.25, 0.2941], ["O", "16f", 0.2019, 0.4519, 0.125]], "relaxed_in": "r²SCAN", "starting_structure": "a calculated one from the Alexandria database"}, "ground_state": {"method": "r²SCAN", "program": "our DFT code", "energy_above_hull_meV_per_atom": 18, "magnetic_order": "none"}, "notes_on_the_results": {"notes": ["By its imaginary polar vibration the perfect crystal would distort at 0 K, and these numbers are for the undistorted form.", "Charges from +2 to −4 were calculated, in a supercell of 112 atoms whose images lie 11.4 Å apart. There, at one mean-value k-point, away from Γ, VASP relaxed 53 defect structures with PBEsol, and then, with r²SCAN, the best at each charge that the defect held. A relaxation stops, often at its first step in the second functional, once it is predicted to gain under 4 meV more in the first or 8 meV in the second, and that gain is counted. One that runs out of steps may have up to 50 meV left. The size correction (after Kumagai and Oba) uses a static permittivity taken as 14 to 67 by axis. In our DFT code's perturbation theory with r²SCAN a polar vibration is imaginary, at 51i cm⁻¹, so the crystal has no static permittivity of its own, and that vibration is taken as real and very soft.", "The defect's levels aren't settled, since at a charge of −2 a run didn't finish or didn't settle.", "The study goes on without counting those runs of the defect, so none of the numbers below is settled. Started from the distortion around one of the defect's states, the perfect supercell falls by 0.14 eV in PBEsol, and each state's energy may hold a gain of that kind. As the Fermi level rises through the gap, the defect's charge goes from +2 to +1, then 0, then −3, then −4. (+2/+1) lies 1.04 eV above the valence-band top and 4.51 eV below the conduction-band bottom. (+1/0) lies 1.26 eV above the valence-band top and 4.30 eV below the conduction-band bottom. (0/−3) isn't settled: it comes out 1.44 eV above the valence-band top and 4.11 eV below the conduction-band bottom, but would move towards the trapped hole's level by as much as that one is too deep, divided by its change of charge. The crossing (0/−4) doesn't depend on that, and lies 1.57 eV above the valence-band top. (−3/−4) lies 1.97 eV above the valence-band top and 3.59 eV below the conduction-band bottom: its hole traps itself on a single O (one with 5 Sr neighbours). That comes from the closed shell's own orbital, counted from the band edge, which avoids the self-interaction that spreads such a carrier. This level moves with that edge, so HSE06's shift is no part of its depth.", "At a charge of −4, its 6 nearest O (at first 2.05 to 2.11 Å away) move by 0.1 to 0.3 Å outwards. At a charge of 0, one O atom nearby moves 1.8 Å, and then has 2 O at 1.46 Å. At a charge of +1, with one unpaired electron and 79% of the atoms' spin on one O, one O atom nearby moves 1.8 Å, and then has 2 O at 1.46 Å. At a charge of +2, one O atom nearby moves 1.8 Å, and then has 2 O at 1.47 Å, while one other O atom moves 1.0 Å, and 5 atoms have between them formed 3 O–O bonds of 1.47 to 1.51 Å. At a charge of −3 the defect has the trapped hole. 82% of its orbital is on one O, with 8% on one Sr nearby. The O's 5 bonds to Sr, of 2.28 to 2.57 Å, lengthen by between 0.05 and 0.16 Å.", "Formation energy, not settled: 1.36 eV with the Fermi level in mid-gap (3.87 eV at the valence-band top and −9.75 eV at the conduction-band bottom), under the conditions of growth that favour the defect most, with a chemical potential, counted from the element at 0 K, of −10.11 eV for Hf, in equilibrium with O₂ gas at 1000 K and 1 bar, solid SrO from the Materials Project and solid SrHfO₃ from the Materials Project. Under the conditions that favour it least, it costs 9.70 eV more. Where the energy is below zero, the defect would form until it had moved the Fermi level. These energies put the crystal 18 meV per atom above its competing phases of other formulas, which is within the functional's error, so it is taken as level with them, which narrows the chemical potentials' range or fixes them.", "At a charge of −3 the defect can capture an electron from the conduction-band bottom, which frees 3.59 eV. Its luminescence isn't settled, since its levels aren't, so these numbers are only for information. The atoms then move, by 3.9 amu^½ Å in mass-weighted distance, and give 1.02 eV to phonons, so the emission peaks at 2.57 eV. Of that relaxation, 0.30 eV is the correction for the cell's size, mostly for the ions' polarisation beyond it. The motion and its forces are only those within the cell. By the forces that set off that motion, the phonons' mean energy is 42 meV, and so the Huang–Rhys factor is 25. That makes the band 0.48 eV wide at half its height in the cold, and 0.59 eV at 300 K. The two states' parabolas cross 1.6 eV up, which is the classical barrier to capture without light. Any error in HSE06's gap passes into these energies.", "At a charge of 0 and −2 at least one starting structure didn't settle, or rearranged the whole cell, and is left out. At a charge of −2 or above, the vacancy's holes can bond the anions around it in many ways. So further starting structures brought those anions together, or moved one towards the empty site. The most promising new structures, if any, were also relaxed in r²SCAN, and count where it finds them clearly lower. A still lower one isn't ruled out.", "The remaining notes are on the crystal's structure and ground state.", "Another structure of this formula, one from the Materials Project in space group P4_2/ncm, lies 6 meV per atom below the crystal."], "on_the_method": {"known_error": "This sort of defect wasn't checked systematically, but donors' levels deeper than 0.1 eV were 0.4 eV from measured ones on average, and anion vacancies' 0.6 eV; formation energies were 0.5 eV off for Schottky and Frenkel pairs, nearly all in halides, and a like calculation of neutral oxygen vacancies was 0.8 eV off."}}, "run_times": {"this_property": ["Our DFT code, HSE06 single point with band energies (28 atoms, 25 k-points, bands at 1 k-point): 1.9 min on 16 vCPUs (AMD EPYC).", "Our DFT code, r²SCAN single point with band energies (28 atoms, 75 k-points, bands at 4 k-points): 20 s on 4 vCPUs (AMD EPYC).", "Our DFT code, r²SCAN DFPT Γ-point phonons, permittivity and Born charges with their ground state (28 atoms, 25 k-points, further k-points of its own for the field's response): 99 s on 16 vCPUs (AMD EPYC).", "pydefect, finite-size charge corrections, 52 runs: 2 to 10 s each on 4 vCPUs, summing to 2.7 min.", "Its runs, timed or not, include those on the perfect crystal, and any on an element, but not those behind its hull of competing phases."]}}